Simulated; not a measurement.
{"formula": "C5H12O4", "space_group": "I-4", "property": "Bader charges", "method": {"name": "r²SCAN+rVV10, with Bader's analysis of the density", "program": "our DFT code", "known_error": "In our tests on over 100 crystals, our DFT code's and VASP's mean charges of an element differed by 0.01 e in the median, and by about 0.3 e at most, in perchlorates, where our DFT code's match a calculation with all the electrons."}, "notes": ["Sites are numbered by element in the order of the structure's list, and are given only where an element's atoms differ by 0.05 e or more.", "A Bader charge is not an oxidation state: in a salt it's usually smaller, and in an alloy it also counts how the atoms share the space.", "Our own script averages the atoms' charges, and gives any maximum of the density on a bond between two like atoms of a non-metal or metalloid to those atoms.", "The remaining notes are on the crystal's structure and ground state.", "In a crystal of molecules, the gap in r²SCAN+rVV10 was typically 35 to 45% narrower than by G₀W₀ in our tests."], "values": {"mean_charges_e": {"C": 0.41, "H": 0.23, "O": -1.21}, "charges_of_unlike_sites_e": {"C1": 0.05, "C2": 0.49, "H1": 0.03, "H2": 0.04, "H3": 0.64}, "mean_basin_volumes_Å3": {"C": 6.7, "H": 4.6, "O": 15.3}}, "structure": {"cell": {"a": 6.014, "c": 8.317}, "sites": [["C", "2a", 0, 0, 0], ["C", "8g", 0.1229, 0.165, 0.1081], ["H", "8g", 0.0028, 0.2537, 0.1831], ["H", "8g", 0.0757, 0.7638, 0.8115], ["H", "8g", 0.1072, 0.2287, 0.495], ["O", "8g", 0.1735, 0.742, 0.4829]], "relaxed_in": "r²SCAN+rVV10", "starting_structure": "a measured one from the Crystallography Open Database"}, "ground_state": {"method": "r²SCAN+rVV10", "program": "our DFT code", "energy_above_hull_meV_per_atom": 160, "magnetic_order": "none"}, "run_times": {"this_property": ["Our DFT code, r²SCAN+rVV10 single point with Bader charges (21 atoms, 288 k-points): 8 s on 16 vCPUs (AMD EPYC)."]}}